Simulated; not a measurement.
{"formula": "TaSi2", "space_group": "P6_422", "property": "relaxed structure and ground state", "method": {"name": "r²SCAN-L", "program": "VASP 6.6.1", "in_general": "The crystal is relaxed with density functional theory in VASP, a plane-wave PAW code, using r²SCAN-L, a meta-GGA functional that takes the density's Laplacian in place of the orbitals' kinetic energy, with spin. DFT starts from a learned potential's guess (PET-MAD or PET-OMat) where that lies near the starting structure, and from the starting structure too where the guess goes far. A few collinear magnetic orders are tried wherever a moment survives, and the relaxation keeps the starting symmetry unless such an order lowers it. All this is at 0 K, for perfectly ordered crystals, without zero-point energy, spin–orbit coupling, a Hubbard U or long-range dispersion forces. VASP gives the energies, forces and stresses, and our own optimiser moves the atoms and the cell, with the stress corrected for the finite cutoff. With moments it converges badly in VASP at these settings. In our tests on 16 small magnets a tenth of its runs failed, and only four crystals had a result after four or more hours on 16 CPUs. Four elements that it doesn't take here converged in it to energies that seem too low by over 0.1 eV per atom, and a compound could do the same.", "caveats": ["In our tests this functional took one or more elements, which it isn't run on, to energies that seem too low by over 0.1 eV per atom. A compound could do the same."]}, "structure": {"cell": {"a": 4.795, "c": 6.562}, "sites": [["Ta", "3c", 0.5, 0, 0], ["Si", "6i", 0.1582, 0.3164, 0]], "relaxed_in": "r²SCAN-L", "starting_structure": "a measured one from the Crystallography Open Database", "before_relaxation": {"space_group": "P6_422", "cell": {"a": 4.784, "c": 6.57}, "sites": [["Ta", "3c", 0.5, 0, 0], ["Si", "6i", 0.159, 0.318, 0]]}}, "values": {"volume_Å3_per_atom": 14.52, "density_g_per_cm3": 9.04, "formation_energy_eV_per_atom": -0.34, "band_gap_eV": 0.0, "magnetic_order": "none"}, "measured": ["Measured at an unlisted temperature: a = 4.784 Å and c = 6.570 Å (Materials Research Society Symposia Proceedings 646 N4.3.1, 2001; COD 1532207). The relaxed volume is 0.3% larger. In the measured cell, the relaxed fractional coordinates put every atom within 0.01 Å of its measured place."], "notes_on_the_results": {"notes": ["Relaxed TaSi₂: space group P6_422, 9 atoms in the primitive cell, 14.52 Å³ per atom, 9.04 g/cm³", "Neighbours: Ta has 10 Si (4 at 2.61, 4 at 2.73 and 2 at 2.84 Å) and 4 Ta at 3.25 Å. Si has 5 Si (2 at 2.55, 1 at 2.63 and 2 at 2.84 Å) and 5 Ta (2 at 2.61, 2 at 2.73 and 1 at 2.84 Å).", "Formation energy: −0.340 eV per atom, from bcc Ta (space group Im-3m) and Si (space group Fd-3m).", "Magnetism: no moments. No lower state came from starting with parallel spins.", "Band gap (r²SCAN-L): none, so it is a metal. The density of states at the Fermi level, averaged over about 0.1 eV, is 0.34 per eV per atom."]}, "run_times": {"this_calculation": ["VASP, r²SCAN-L single point, 4 runs (9 atoms): from 1.9 min (48 k-points, spin-polarised, light settings) to 24 min (245 k-points, spin-polarised, light settings) on 4 vCPUs, summing to 38 min.", "The learned potential PET-OMat, finite-difference Hessian to precondition DFT's relaxation (9 atoms): 13 s on 4 vCPUs (AMD EPYC).", "VASP, r²SCAN-L relaxation (9 atoms, 245 k-points, 4 steps): 3.0 min on 16 vCPUs (AMD EPYC).", "VASP, r²SCAN-L single point with band energies (9 atoms, 384 k-points, bands at 100 k-points): 4.0 min on 16 vCPUs (AMD EPYC).", "Together these used 4.4 vCPU-hours."]}}